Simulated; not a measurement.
{"formula": "WN2", "space_group": "Fd-3m", "property": "electronic permittivity and Born charges", "method": {"name": "HSE06 perturbation theory, with the ions held, on the structure from r²SCAN", "program": "dft", "known_error": "In our tests of HSE06 on 19 crystals without moments, the electronic permittivity was typically 2% from the measured one, and at worst 35% too low."}, "notes": ["Those differ slightly, which adds to the error of any difference between the runs, and can by itself fail a check.", "The indices and the reflectance, at normal incidence, hold well below the gap and above the vibrations, and the polarisability is by Clausius and Mossotti's relation.", "Tensors have x along a and y in the plane of a and b, and a Born tensor is that of the atom at its site's listed position, with a row for each direction of the field.", "The structure's stability wasn't tested in HSE06.", "The values leave out spin–orbit coupling."], "caution": "Some of these results are doubtful; see the notes after them.", "values": {"electronic_permittivity": 7.57, "refractive_index": 2.75, "principal_refractive_indices": [2.751, 2.751, 2.751], "birefringence": 0.0, "reflectance_below_the_gap": 0.218, "electronic_polarisability_Å3_per_formula_unit": 12.6, "electronic_permittivity_tensor": [[7.57, 0, 0], [0, 7.57, 0], [0, 0, 7.57]], "born_charges_e": [{"site": "W", "mean": 10.55}, {"site": "N", "mean": -5.28, "tensor": [[-5.28, -4.55, -4.55], [-4.55, -5.28, -4.55], [-4.55, -4.55, -5.28]]}]}, "structure": {"origin_choice": 2, "cell": {"a": 8.504}, "sites": [["W", "8a", 0.125, 0.125, 0.125], ["N", "16c", 0, 0, 0]], "relaxed_in": "r²SCAN", "starting_structure": "a calculated one from the Materials Project"}, "ground_state": {"method": "r²SCAN", "program": "dft", "energy_above_hull_meV_per_atom": 166, "magnetic_order": "none"}, "notes_on_the_results": {"notes": ["The field's first k-mesh was too coarse, so HSE06's response is from a finer one.", "Where the gap without exact exchange is narrow or closed, as it is here, HSE06's electronic permittivity can be far off.", "The remaining notes are on the crystal's structure and ground state.", "The crystal's relaxation moved far from the starting structure.", "The crystal's relaxation began in space group I-42d with 6 atoms in the primitive cell, and ended within 0.03 Å of the higher symmetry of space group Fd-3m.", "Another structure of this formula, one from the Materials Project in space group P6_3/mmc, lies 59 meV per atom below the crystal.", "At its size, the gap in r²SCAN is typically 20 to 40% too narrow, by our tests, and can be under half the real one."]}, "run_times": {"this_property": ["HSE06 single point (6 atoms, 75 k-points): 10 s on 16 vCPUs (AMD EPYC).", "HSE06 DFPT permittivity and Born charges with their ground state (6 atoms, 75 k-points): 8.2 min on 16 vCPUs (AMD EPYC).", "r²SCAN DFPT permittivity and Born charges with their ground state (6 atoms, 75 k-points): 62 s on 4 vCPUs (AMD EPYC).", "r²SCAN DFPT permittivity and Born charges with their ground state (6 atoms, 5×5×5 k-mesh, 8×8×8 k-mesh for the density and further k-points of its own for the field's response): 1.9 min on 4 vCPUs (AMD EPYC).", "HSE06 DFPT permittivity and Born charges with their ground state (6 atoms, 6×6×6 k-mesh, further k-points of its own for the field's response): 70 s on 32 vCPUs (AMD EPYC).", "Together these used 3.1 vCPU-hours."]}}